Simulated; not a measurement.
{"formula": "RbNi(SO3)2", "space_group": "R-3", "property": "magnetic ground state among collinear orders", "method": {"name": "r²SCAN+U (U = 2.4 eV on Ni)", "program": "dft", "known_error": "On oxides and halides with a U in our tests, it told rightly whether a magnet has a net moment or is an antiferromagnet in 158 of 184, missed measured ordered moments by 0.3 μB on average, and gave an order to 10 of 11 that really have none. Its competing phases and elements may have used any of our builds. Put on one zero, their energies agreed within 0.13 meV per atom in nine of ten, but about one magnetic run in fifty ended in another state."}, "notes": ["The moments are spins alone, and a site's is that within a sphere whose radius is about 0.4 of its atom's shortest bond.", "The polarisation is averaged over about 0.1 eV."], "caution": "Some of these results are doubtful; see the notes after them.", "structure": {"cell": {"a": 5.017, "c": 20.614}, "sites": [["Rb", "3a", 0, 0, 0], ["Ni", "3b", 0, 0, 0.5], ["S", "6c", 0, 0, 0.2472], ["O", "18f", 0.0277, 0.4076, 0.8914]], "relaxed_in": "r²SCAN+U (U = 2.4 eV on Ni)", "starting_structure": "a calculated one from the Alexandria database"}, "values": {"magnetic_order": "ferromagnetic", "kind_of_order_is_decided_in_this_method": false, "net_moment_μB_per_formula_unit": 1.0, "magnetisation_T": 0.078, "site_moments_μB": {"Ni": 1.66, "O": -0.06}, "spin_polarisation_at_fermi_level_percent": 100, "whole_band_gap_of_the_insulating_spin_eV": 3.21, "list_of_orders": [{"order": "spins opposed in none of the Ni–Ni pairs at 5.02 Å and half at 7.46 Å", "energy_meV_per_magnetic_atom": -6.4}, {"order": "spins opposed in none of the Ni–Ni pairs at 5.02 Å and all at 7.46 Å", "energy_meV_per_magnetic_atom": -5.1}, {"order": "parallel spins", "energy_meV_per_magnetic_atom": 0}, {"order": "spins opposed in 2/3 of the Ni–Ni pairs at 5.02 Å and 2/3 at 7.46 Å", "energy_meV_per_magnetic_atom": 158}]}, "ground_state": {"method": "r²SCAN+U", "program": "dft", "energy_above_hull_meV_per_atom": 236}, "notes_on_the_results": {"notes": ["By their coarse meshes of k-points, the list's energies can be several meV off.", "The magnetic order is undecided, since the lowest states are too close to rank with confidence. One of them has opposed spins and no net moment, and the values are for another.", "This is the lowest state found from six collinear starts. The list's distances and energies, per Ni, are from rougher runs with fewer k-points, on the structure relaxed from parallel spins. With the full k-points, and relaxed only where that promised a gain, the best other state lies 0.3 meV per Ni higher. The list leaves out further states, from +162 up.", "The electrons with a U may settle in several states, and this is the lowest that a search found in this cell.", "It is a half-metal, with its gap in the minority spin.", "The crystal comes out as a metal with its U, which suits insulators: a U favours moments, and an order of charges or orbitals that would open a gap can be missed."]}}